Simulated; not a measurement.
{"formula": "Fe3Co2", "space_group": "R-3m", "property": "Bader charges", "method": {"name": "r²SCAN, with Bader's analysis of the density", "program": "our DFT code", "known_error": "In our tests on over 100 crystals, our DFT code's and VASP's mean charges of an element differed by 0.01 e in the median, and by about 0.3 e at most, in perchlorates, where our DFT code's match a calculation with all the electrons."}, "notes": ["Sites are numbered by element in the order of the structure's list, and are given only where an element's atoms differ by 0.05 e or more.", "A Bader charge is not an oxidation state: in a salt it's usually smaller, and in an alloy it also counts how the atoms share the space.", "Our own script averages the atoms' charges, and gives any maximum of the density on a bond between two like atoms of a non-metal or metalloid to those atoms.", "Electrons between the atoms, as in an electride, count as an atom's unless the density has a maximum there.", "The remaining notes are on the crystal's structure and ground state.", "r²SCAN puts the magnetic metals Cr, Fe and Co too low in energy beside many of their compounds, so one that has been made can seem unstable, most of all where that element is among its competing phases.", "r²SCAN can give a metal moments that are too large, or that the real one lacks, and can choose the wrong order."], "caution": "The crystal's structure or ground state is in some doubt; see the notes after the results.", "structure": {"cell": {"a": 4.015, "c": 12.312}, "sites": [["Fe", "3a", 0, 0, 0], ["Fe", "6c", 0, 0, 0.2031], ["Co", "6c", 0, 0, 0.4005]], "relaxed_in": "r²SCAN", "starting_structure": "a calculated one from the Alexandria database"}, "values": {"mean_charges_e": {"Fe": 0.15, "Co": -0.22}, "charges_of_unlike_sites_e": {"Fe1": 0.19, "Fe2": 0.13}, "mean_basin_volumes_Å3": {"Fe": 11.2, "Co": 11.8}}, "ground_state": {"method": "r²SCAN", "program": "our DFT code", "energy_above_hull_meV_per_atom": 33, "magnetic_order": "ferromagnetic"}, "notes_on_the_results": {"notes": ["The remaining notes are on the crystal's structure and ground state.", "Another structure of this formula, one from Alexandria in space group I4/mmm, lies 30 meV per atom below the crystal."]}, "run_times": {"this_property": ["Our DFT code, r²SCAN single point with Bader charges (5 atoms, 1,600 k-points, spin-polarised): 37 s on 4 vCPUs (AMD EPYC)."]}}